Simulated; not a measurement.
{"formula": "Tb2Nb3Ge4", "space_group": "Pnma", "property": "Bader charges", "method": {"name": "r²SCAN, with Bader's analysis of the density", "program": "our DFT code", "known_error": "In our tests on ten compounds of lanthanides with 4f in the core, our DFT code's charge on the lanthanide was 0.03 to 0.08 e higher than VASP's, and no other element's differed by more."}, "notes": ["Sites are numbered by element in the order of the structure's list, and are given only where an element's atoms differ by 0.05 e or more.", "A Bader charge is not an oxidation state: in a salt it's usually smaller, and in an alloy it also counts how the atoms share the space.", "Our own script averages the atoms' charges, and gives any maximum of the density on a bond between two like atoms of a non-metal or metalloid to those atoms.", "Electrons between the atoms, as in an electride, count as an atom's unless the density has a maximum there.", "The remaining notes are on the crystal's structure and ground state.", "Tb is calculated as trivalent, with its 4f electrons held in the core, so their moment and levels are left out. Its PAW file is pslibrary's, regenerated with an added f projector that was set by agreement with VASP."], "values": {"mean_charges_e": {"Tb": 1.44, "Nb": 0.77, "Ge": -1.3}, "charges_of_unlike_sites_e": {"Nb1": 0.7, "Nb2": 0.81, "Ge1": -1.23, "Ge2": -1.28, "Ge3": -1.34}, "mean_basin_volumes_Å3": {"Tb": 16.8, "Nb": 16.6, "Ge": 21.7}}, "structure": {"cell": {"a": 7, "b": 13.547, "c": 7.187}, "sites": [["Tb", "8d", 0.0024, 0.0956, 0.1738], ["Nb", "4c", 0.1646, 0.25, 0.5137], ["Nb", "8d", 0.1593, 0.627, 0.3277], ["Ge", "4c", 0.0405, 0.25, 0.8782], ["Ge", "4c", 0.3051, 0.25, 0.1346], ["Ge", "8d", 0.1734, 0.0416, 0.5391]], "relaxed_in": "r²SCAN", "starting_structure": "a calculated one from the Materials Project"}, "ground_state": {"method": "r²SCAN", "program": "our DFT code", "energy_above_hull_meV_per_atom": 0, "magnetic_order_without_4f_moments": "none"}, "run_times": {"this_property": ["Our DFT code, r²SCAN single point with Bader charges (36 atoms, 144 k-points): 2.0 min on 16 vCPUs (Intel Xeon)."]}}